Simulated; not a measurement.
{"series": "Ions by the loss of SiH3 from Hf(SiH3)X3, in the gas", "what_changes": "the ligand X", "about": "These values are gathered from the members' own records, and the series may have further members that aren't given here. A pair of members is compared in the methods that have both. The methods disagree on it if two put it in opposite orders, each by more than any stated margin, and it's otherwise too close to tell if one is within that margin. Signs are counted likewise. A percentage is null where the mean size is within the margin. Agreement between methods doesn't show that they're right.", "quantities": [{"quantity": "the threshold at 0 K of dissociative attachment, with the electron on what is lost, in eV", "methods_and_checks": ["A threshold is the least energy that an electron has to bring for the parts at rest, with no barrier or resonance calculated, and a negative one means that the step gives out energy. Single points in PySCF, in a triple-zeta basis with diffuse functions (quadruple zeta for CCSD(T)), on ωB97X-D3(BJ) structures, with a shared spin–orbit shift and, unless the value is vertical, zero-point energy. A member may never have been made. Each ion has the lowest form that any start reached. Other isomers weren't searched for, and may lie lower. Thresholds of attachment aren't checked against measurements."], "members": [{"member": "e⁻ + Hf(SiH3)Cl3 → HfCl3 + SiH3⁻ (X = Cl)", "ωB97M-V": 1.23, "PBE0-D3(BJ)": 1.3, "r²SCAN-D4": 1.23, "B2GP-PLYP-D3(BJ)": 1.46, "CCSD(T)": 1.27}, {"member": "e⁻ + Hf(SiH3)(NMe2)3 → Hf(NMe2)3 + SiH3⁻ (X = NMe2, dimethylamido)", "ωB97M-V": 1.75, "PBE0-D3(BJ)": 1.75, "r²SCAN-D4": 1.67, "B2GP-PLYP-D3(BJ)": 1.94}, {"member": "e⁻ + Hf(SiH3)(OMe)3 → Hf(OMe)3 + SiH3⁻ (X = OMe, methoxo)", "ωB97M-V": 1.52, "PBE0-D3(BJ)": 1.53, "r²SCAN-D4": 1.45, "B2GP-PLYP-D3(BJ)": 1.71}], "agreement": {"margin": 0.05, "all methods": {"on_each_member's_sign": {"agree": 3, "disagree": 0}, "on_each_pair's_order": {"agree": 3, "disagree": 0}}, "PBE0-D3(BJ) against ωB97M-V": {"on_each_member's_sign": {"agree": 3, "disagree": 0}, "on_each_pair's_order": {"agree": 3, "disagree": 0}, "mean_difference": 0.0267, "mean_absolute_difference_as_percent_of_the_mean_size": 1.8, "mean_absolute_difference_in_changes_between_members_as_percent_of_their_mean_size": 13.5}, "r²SCAN-D4 against ωB97M-V": {"on_each_member's_sign": {"agree": 3, "disagree": 0}, "on_each_pair's_order": {"agree": 3, "disagree": 0}, "mean_difference": -0.05, "mean_absolute_difference_as_percent_of_the_mean_size": 3.3, "mean_absolute_difference_in_changes_between_members_as_percent_of_their_mean_size": 15.4}, "B2GP-PLYP-D3(BJ) against ωB97M-V": {"on_each_member's_sign": {"agree": 3, "disagree": 0}, "on_each_pair's_order": {"agree": 3, "disagree": 0}, "mean_difference": 0.203, "mean_absolute_difference_as_percent_of_the_mean_size": 13.6, "mean_absolute_difference_in_changes_between_members_as_percent_of_their_mean_size": 7.7}}}, {"quantity": "the threshold at 0 K of dissociative ionisation, in eV", "methods_and_checks": ["A threshold is the least energy that an electron has to bring for the parts at rest, with no barrier or resonance calculated, and a negative one means that the step gives out energy. Single points in PySCF, in a triple-zeta basis with diffuse functions (quadruple zeta for CCSD(T)), on ωB97X-D3(BJ) structures, with a shared spin–orbit shift and, unless the value is vertical, zero-point energy. A member may never have been made. Each ion has the lowest form that any start reached. Other isomers weren't searched for, and may lie lower. The check that follows covers only the members that are marked as within it. On 16 measured thresholds of dissociative ionisation (of halomethanes, three hydrides and three carbonyls), ωB97M-V is off by a mean of 0.25 eV (2.1%), which passes the limit of 3% that was set beforehand, as do its trends."], "members": [{"member": "e⁻ + Hf(SiH3)Cl3 → HfCl3⁺ + SiH3 + 2 e⁻ (X = Cl)", "ωB97M-V": 10.45, "PBE0-D3(BJ)": 10.36, "r²SCAN-D4": 10.28, "B2GP-PLYP-D3(BJ)": 10.46, "CCSD(T)": 10.45}, {"member": "e⁻ + Hf(SiH3)(NMe2)3 → Hf(NMe2)3⁺ + SiH3 + 2 e⁻ (X = NMe2, dimethylamido)", "ωB97M-V": 8.43, "PBE0-D3(BJ)": 8.3, "r²SCAN-D4": 8.19, "B2GP-PLYP-D3(BJ)": 8.35}, {"member": "e⁻ + Hf(SiH3)(OMe)3 → Hf(OMe)3⁺ + SiH3 + 2 e⁻ (X = OMe, methoxo)", "ωB97M-V": 8.9, "PBE0-D3(BJ)": 8.82, "r²SCAN-D4": 8.72, "B2GP-PLYP-D3(BJ)": 8.85}], "agreement": {"margin": 0.05, "all methods": {"on_each_member's_sign": {"agree": 3, "disagree": 0}, "on_each_pair's_order": {"agree": 3, "disagree": 0}}, "PBE0-D3(BJ) against ωB97M-V": {"on_each_member's_sign": {"agree": 3, "disagree": 0}, "on_each_pair's_order": {"agree": 3, "disagree": 0}, "mean_difference": -0.1, "mean_absolute_difference_as_percent_of_the_mean_size": 1.1, "mean_absolute_difference_in_changes_between_members_as_percent_of_their_mean_size": 2.5}, "r²SCAN-D4 against ωB97M-V": {"on_each_member's_sign": {"agree": 3, "disagree": 0}, "on_each_pair's_order": {"agree": 3, "disagree": 0}, "mean_difference": -0.197, "mean_absolute_difference_as_percent_of_the_mean_size": 2.1, "mean_absolute_difference_in_changes_between_members_as_percent_of_their_mean_size": 3.5}, "B2GP-PLYP-D3(BJ) against ωB97M-V": {"on_each_member's_sign": {"agree": 3, "disagree": 0}, "on_each_pair's_order": {"agree": 3, "disagree": 0}, "mean_difference": -0.04, "mean_absolute_difference_as_percent_of_the_mean_size": 0.5, "mean_absolute_difference_in_changes_between_members_as_percent_of_their_mean_size": 4.5}}}, {"quantity": "the threshold at 0 K of dissociative attachment, with the electron on what remains, in eV", "methods_and_checks": ["A threshold is the least energy that an electron has to bring for the parts at rest, with no barrier or resonance calculated, and a negative one means that the step gives out energy. Single points in PySCF, in a triple-zeta basis with diffuse functions (quadruple zeta for CCSD(T)), on ωB97X-D3(BJ) structures, with a shared spin–orbit shift and, unless the value is vertical, zero-point energy. A member may never have been made. Each ion has the lowest form that any start reached. Other isomers weren't searched for, and may lie lower. Thresholds of attachment aren't checked against measurements."], "members": [{"member": "e⁻ + Hf(SiH3)Cl3 → HfCl3⁻ + SiH3 (X = Cl)", "ωB97M-V": 1.34, "PBE0-D3(BJ)": 1.42, "r²SCAN-D4": 1.4, "B2GP-PLYP-D3(BJ)": 1.38, "CCSD(T)": 1.2}, {"member": "e⁻ + Hf(SiH3)(NMe2)3 → Hf(NMe2)3⁻ + SiH3 (X = NMe2, dimethylamido)", "ωB97M-V": 3.09, "PBE0-D3(BJ)": 2.96, "r²SCAN-D4": 2.86, "B2GP-PLYP-D3(BJ)": 2.97}, {"member": "e⁻ + Hf(SiH3)(OMe)3 → Hf(OMe)3⁻ + SiH3 (X = OMe, methoxo)", "ωB97M-V": 2.63, "PBE0-D3(BJ)": 2.56, "r²SCAN-D4": 2.5, "B2GP-PLYP-D3(BJ)": 2.58}], "agreement": {"margin": 0.05, "all methods": {"on_each_member's_sign": {"agree": 3, "disagree": 0}, "on_each_pair's_order": {"agree": 3, "disagree": 0}}, "PBE0-D3(BJ) against ωB97M-V": {"on_each_member's_sign": {"agree": 3, "disagree": 0}, "on_each_pair's_order": {"agree": 3, "disagree": 0}, "mean_difference": -0.04, "mean_absolute_difference_as_percent_of_the_mean_size": 4.0, "mean_absolute_difference_in_changes_between_members_as_percent_of_their_mean_size": 12.0}, "r²SCAN-D4 against ωB97M-V": {"on_each_member's_sign": {"agree": 3, "disagree": 0}, "on_each_pair's_order": {"agree": 3, "disagree": 0}, "mean_difference": -0.1, "mean_absolute_difference_as_percent_of_the_mean_size": 5.9, "mean_absolute_difference_in_changes_between_members_as_percent_of_their_mean_size": 16.6}, "B2GP-PLYP-D3(BJ) against ωB97M-V": {"on_each_member's_sign": {"agree": 3, "disagree": 0}, "on_each_pair's_order": {"agree": 3, "disagree": 0}, "mean_difference": -0.0433, "mean_absolute_difference_as_percent_of_the_mean_size": 3.0, "mean_absolute_difference_in_changes_between_members_as_percent_of_their_mean_size": 9.1}}}]}